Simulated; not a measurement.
{"formula": "Tl2Zr3S6", "space_group": "C2/m", "property": "band gap", "method": {"name": "HSE06, without phonons or spin–orbit coupling, but for the values that name the coupling", "program": "dft", "known_error": "In our tests HSE06 closed several narrow gaps, of up to 0.3 eV, and an optical one of 0.75 eV. A zero can also be false where the real crystal has a lower symmetry."}, "notes": ["The calculation keeps the crystal's symmetry, so it could miss a gap that needs orbitals or charges to order, or atoms to pair."], "structure": {"cell": {"a": 6.335, "b": 10.97, "c": 8.081, "beta": 105.14}, "sites": [["Tl", "4g", 0, 0.1665, 0], ["Zr", "2c", 0, 0, 0.5], ["Zr", "4h", 0, 0.3326, 0.5], ["S", "4i", 0.2686, 0, 0.3064], ["S", "8j", 0.2314, 0.1668, 0.6943]], "relaxed_in": "r²SCAN", "starting_structure": "a calculated one from the Alexandria database"}, "values": {"band_gap_eV": 0.0, "band_gap_with_spin_orbit_eV": 0.0}, "ground_state": {"method": "r²SCAN", "program": "dft", "energy_above_hull_meV_per_atom": 14, "band_gap_eV": 0.0, "band_gap_with_spin_orbit_eV": 0.0, "magnetic_order": "none"}, "notes_on_the_results": {"notes": ["When HSE06 is made self-consistent with spin–orbit coupling, there is still no gap."]}, "run_times": {"this_property": ["HSE06 single point with band energies (11 atoms, 63 k-points, bands at 8 k-points): 24 s on 16 vCPUs (Intel Xeon).", "r²SCAN+SOC single point with band energies (11 atoms, 96 k-points, with a search for the band edges over many further k-points): 34 s on 16 vCPUs (Intel Xeon).", "HSE06+SOC single point with band energies (11 atoms, 63 k-points, bands at 4 k-points): 3.7 min on 32 vCPUs (Intel Xeon).", "Together these used 2.2 vCPU-hours."]}}